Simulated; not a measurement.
{"formula": "CaTiF6", "space_group": "R-3", "property": "orbital make-up of the electronic states", "method": {"name": "r²SCAN, with Löwdin's projections of the states", "program": "our DFT code", "known_error": "In our tests on 61 crystals, our DFT code and VASP agreed within 0.05 eV on a centre and 1 point on a share nine times in ten, but another choice of orbitals often changes a share by 10 to 60% of itself, and typically moves a centre by 0.1 eV, or by 0.3 for an early metal's d and 0.7 for a metal's p."}, "notes": ["Our DFT code projects the states on free atoms' orbitals, made orthogonal by Löwdin's method, and our own script averages over energy, so counts and shares are approximate.", "A shell's centre is the mean energy of the middle 80% of its filled states, over all its element's atoms, and its marks are the means around their 10% and 90% points. Its count includes its share of the bonds, so a formally empty shell has one too.", "What a shell has below the lowest energy that is counted, as in the 2s bands of N, O and F, is left out, so its count can be short.", "Energies are from the valence-band top, and states are counted down to −12 eV. A shell may have gaps between its marks, so its centre is a mean and needn't be a level. Weight in a distant band can pull a mark far out, and the centre too.", "The shares of the highest filled and the lowest empty state are means over any states that are degenerate with them. Those within 0.3 eV can differ, since a flatter band nearby can outweigh that state.", "The rest of the states lies in shells that aren't named, such as most elements' outer s, or in no orbital, as between the atoms. Most metals' empty p shells aren't projected on, so their neighbours' counts and shares take in part of that weight.", "The empty d shell of Ca is projected on for the shares, and not for the counts.", "The d shell of Ca is wide enough to take in part of the neighbours' states, so its weight in the filled states can be too high.", "The remaining notes are on the crystal's structure and ground state.", "The gap of a halide in r²SCAN is typically 25 to 35% too narrow, by our tests."], "caution": "The crystal's structure or ground state is in some doubt; see the notes after the results.", "structure": {"cell": {"a": 5.607, "c": 14.316}, "sites": [["Ca", "3a", 0, 0, 0], ["Ti", "3b", 0, 0, 0.5], ["F", "18f", 0.102, 0.3665, 0.0912]], "relaxed_in": "r²SCAN", "starting_structure": "a calculated one from the Open Quantum Materials Database"}, "values": {"filled_shells": {"Ti 3d": {"electrons_per_atom": 1.7, "centre_eV": -2.39, "lower_mark_eV": -3.0, "upper_mark_eV": -1.9}, "F 2p": {"electrons_per_atom": 5.6, "centre_eV": -1.18, "lower_mark_eV": -2.6, "upper_mark_eV": -0.1}}, "shares_within_0.3_eV_of_the_valence_band_top_percent": {"F 2p": 99, "Ca 3d": 1}, "shares_within_0.3_eV_of_the_conduction_band_bottom_percent": {"Ti 3d": 82, "F 2p": 15, "Ca 3d": 1, "the rest": 3}, "shares_of_the_highest_filled_state_percent": {"F 2p": 100}, "shares_of_the_lowest_empty_state_percent": {"Ti 3d": 81, "F 2p": 12, "Ca 3d": 4, "the rest": 3}}, "ground_state": {"method": "r²SCAN", "program": "our DFT code", "energy_above_hull_meV_per_atom": 0, "magnetic_order": "none"}, "notes_on_the_results": {"notes": ["The remaining notes are on the crystal's structure and ground state.", "The crystal's relaxation moved far from the starting structure."]}, "run_times": {"this_property": ["Our DFT code, r²SCAN single point with density of states, 2 runs (8 atoms, 6×6×6 k-mesh, 12×12×12 k-mesh for the density of states): 7 to 13 s each on 16 vCPUs.", "Of these, the runs added for the analysis of the shells (methods run: r²SCAN) used 1.9 vCPU-minutes.", "Of these, the runs added for the analysis of the band edges (methods run: r²SCAN) used 3.5 vCPU-minutes.", "A calculation may also rest on runs that weren't added for it."]}}